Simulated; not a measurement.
{"formula": "TiTa2Be9", "space_group": "R-3m", "property": "Bader charges", "method": {"name": "r²SCAN, with Bader's analysis of the density", "program": "our DFT code", "known_error": "In our tests on over 100 crystals, our DFT code's and VASP's mean charges of an element differed by 0.01 e in the median, and by about 0.3 e at most, in perchlorates, where our DFT code's match a calculation with all the electrons."}, "notes": ["Sites are numbered by element in the order of the structure's list, and are given only where an element's atoms differ by 0.05 e or more.", "A Bader charge is not an oxidation state: in a salt it's usually smaller, and in an alloy it also counts how the atoms share the space.", "Our own script averages the atoms' charges, and gives any maximum of the density on a bond between two like atoms of a non-metal or metalloid to those atoms.", "Electrons between the atoms, as in an electride, count as an atom's unless the density has a maximum there.", "The values leave out spin–orbit coupling."], "caution": "The crystal's structure or ground state is in some doubt; see the notes after the results.", "values": {"mean_charges_e": {"Ti": 1.26, "Ta": 0.03, "Be": -0.15}, "charges_of_unlike_sites_e": {"Be1": 0.6, "Be2": -1.58, "Be3": 0.21}, "mean_basin_volumes_Å3": {"Ti": 11.1, "Ta": 17.4, "Be": 8.8}}, "structure": {"cell": {"a": 4.544, "c": 20.997}, "sites": [["Ti", "3a", 0, 0, 0], ["Ta", "6c", 0, 0, 0.1412], ["Be", "3b", 0, 0, 0.5], ["Be", "6c", 0, 0, 0.335], ["Be", "18h", 0.1633, 0.8367, 0.2511]], "relaxed_in": "r²SCAN", "starting_structure": "a calculated one from the Open Quantum Materials Database"}, "ground_state": {"method": "r²SCAN", "program": "our DFT code", "energy_above_hull_meV_per_atom": 14, "magnetic_order": "antiferromagnetic", "kind_of_order_is_decided_in_this_method": false}, "notes_on_the_results": {"notes": ["The remaining notes are on the crystal's structure and ground state.", "The magnetic order is undecided, since the lowest states are too close to rank with confidence. DFT often gives a metal weak moments that the real one lacks, so this one's may not be real."]}, "run_times": {"this_property": ["Our DFT code, r²SCAN single point with Bader charges (24 atoms, 432 k-points, spin-polarised): 83 s on 16 vCPUs (Intel Xeon)."]}}